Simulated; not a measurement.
{"formula": "C16H20BrN", "space_group": "P2_1", "property": "spin–orbit splittings at the band edges", "method": {"name": "r²SCAN with spin–orbit coupling", "program": "dft", "known_error": "In our tests on 11 semiconductors with no atom heavier than tellurium, r²SCAN's split-off energies were typically 5% under the measured ones (in Carrier and Wei, arXiv:cond-mat/0403409), while its gaps are usually too narrow, and its spin splittings have had only one test against measurement (Sakano et al., arXiv:1205.3005)."}, "notes": ["The bands, and so the gap, were made self-consistent with spin–orbit coupling, with no atom moved.", "Coordinates of k are in the reciprocal axes of the conventional cell.", "The remaining notes are on the crystal's structure and ground state.", "In a crystal of molecules, the gap in r²SCAN+rVV10 was typically 35 to 45% narrower than by G₀W₀ in our tests."], "structure": {"cell": {"a": 9.37, "b": 6.515, "c": 11.125, "beta": 88.86}, "sites": [["C", "2a", 0.0661, 0, 0.2777], ["C", "2a", 0.0884, 0.5155, 0.7555], ["C", "2a", 0.0912, 0.2199, 0.3172], ["C", "2a", 0.0918, 0.8655, 0.3896], ["C", "2a", 0.1286, 0.7213, 0.739], ["C", "2a", 0.1309, 0.0614, 0.0568], ["C", "2a", 0.1688, 0.7118, 0.1443], ["C", "2a", 0.1671, 0.9419, 0.1698], ["C", "2a", 0.1855, 0.3734, 0.7973], ["C", "2a", 0.2273, 0.275, 0.3746], ["C", "2a", 0.241, 0.9015, 0.4383], ["C", "2a", 0.26, 0.1243, 0.4783], ["C", "2a", 0.2648, 0.7892, 0.7649], ["C", "2a", 0.3217, 0.4446, 0.8239], ["C", "2a", 0.3625, 0.6483, 0.809], ["C", "2a", 0.4079, 0.1682, 0.5259], ["H", "2a", 0.0136, 0.9085, 0.4596], ["H", "2a", 0.0285, 0.0117, 0.0219], ["H", "2a", 0.0611, 0.6505, 0.137], ["H", "2a", 0.0721, 0.7046, 0.3676], ["H", "2a", 0.1252, 0.2271, 0.0729], ["H", "2a", 0.1576, 0.2133, 0.809], ["H", "2a", 0.2219, 0.6253, 0.2145], ["H", "2a", 0.1807, 0.152, 0.5505], ["H", "2a", 0.2128, 0.0338, -0.0123], ["H", "2a", 0.2252, 0.6822, 0.0591], ["H", "2a", 0.2237, 0.4331, 0.4073], ["H", "2a", 0.2571, 0.8009, 0.5156], ["H", "2a", 0.275, 0.9862, 0.1954], ["H", "2a", 0.2953, 0.9479, 0.7516], ["H", "2a", 0.3154, 0.2646, 0.3081], ["H", "2a", 0.3235, 0.8606, 0.3711], ["H", "2a", 0.4134, 0.3226, 0.5638], ["H", "2a", 0.4369, 0.0595, 0.5962], ["H", "2a", 0.469, 0.6968, 0.8324], ["H", "2a", 0.4887, 0.1572, 0.4537], ["N", "2a", 0.0175, 0.8408, 0.6921], ["Br", "2a", 0.4595, 0.2573, 0.8841]], "relaxed_in": "r²SCAN+rVV10", "starting_structure": "a measured one from the Crystallography Open Database"}, "values": {"r²SCAN_gap_without_the_coupling_eV": 3.7, "r²SCAN_gap_with_the_coupling_eV": 3.7, "valence_top_at": "near k = (0.42, 0.04, 0.08)", "conduction_bottom_at": "zone-boundary point k = (0, 0, 0.5)", "valence_spin_splitting_meV": 2, "valence_spin_splitting_coefficient_α_eV_Å": "under 0.05", "conduction_spin_splitting_meV": 0, "conduction_spin_splitting_coefficient_α_eV_Å": "under 0.05"}, "ground_state": {"method": "r²SCAN+rVV10", "program": "dft", "energy_above_hull_meV_per_atom": 151, "magnetic_order": "none"}, "notes_on_the_results": {"notes": ["Without the coupling, neither edge is a threefold level that lies clear of the other bands, so no split-off energy is given.", "Spins at the valence edge: the band's two branches lie 2.5 meV apart. The edge lies 0.084 Å⁻¹ from the zone-boundary point k = (0.5, 0, 0), where time reversal makes them meet, and under 1 meV higher than the band there. Near that point they have no splitting that is linear in k, or one with a coefficient under 0.05 eV Å. The fit gives about 0.015, which is too small to be resolved here.", "Spins at the conduction edge: the band's two branches lie within 1 meV of each other. Near the zone-boundary point k = (0, 0, 0.5) they have no splitting that is linear in k, or one with a coefficient under 0.05 eV Å.", "The remaining notes are on the crystal's structure and ground state.", "Its volume ends 9% smaller than in the measured structure from which it began. The calculation leaves out thermal and zero-point expansion."]}, "run_times": {"this_property": ["r²SCAN single point, 2 runs (76 atoms): 18 s (18 k-points) and 33 s (60 k-points) on 16 vCPUs (Intel Xeon).", "r²SCAN single point with band energies, 3 runs (76 atoms, 18 k-points): from 22 s (bands at 10 k-points) to 2.0 min (bands at 67 k-points) on 16 vCPUs (Intel Xeon), summing to 3.3 min.", "r²SCAN+SOC single point with band energies (76 atoms, 18 k-points, with a search for the band edges over many further k-points): 4.3 min on 16 vCPUs (Intel Xeon).", "Together these used 2.3 vCPU-hours."]}}